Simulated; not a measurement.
{"formula": "NdAl3Br12", "space_group": "P3_121", "property": "phonon spectrum", "method": {"name": "harmonic phonons by finite displacements in r²SCAN+rVV10", "program": "Our DFT code for the forces and phonopy 4.13 for the interpolation, with our own scripts for the force constants and sums", "known_error": "In our tests of r²SCAN, 11 of 136 crystals with a measured structure had an imaginary mode, and in 7 crystals whose lowest mode was at 20i to 73i cm⁻¹, VASP's lay within 9 cm⁻¹ of it."}, "notes": ["The LO–TO splitting is from Born charges and ε∞ found by perturbation theory in our DFT code with r²SCAN.", "The optical frequencies at Γ are without the shift of the longitudinal modes.", "A negative frequency is an imaginary one.", "Our tests of these vibrations against measurement had no crystal with a partly filled 4f shell in the core.", "The remaining notes are on the crystal's structure and ground state.", "Nd is calculated as trivalent, with its 4f electrons held in the core, so their moment and levels are left out. Its PAW file is pslibrary's, regenerated with an added f projector that was set by agreement with VASP.", "The gap in r²SCAN+rVV10 is usually too narrow, but the 4f levels that are left out, above all Pr's and Tb's, can really lie inside a wide gap, and make the real one narrower still."], "caution": "Some of these results are doubtful; see the notes after them.", "values": {"has_imaginary_modes": null, "highest_frequency_cm-1": 476, "optical_frequencies_at_gamma_cm-1": [-1, 13, 13, 17, 18, 18, 23, 23, 23, 25, 26, 26, 28, 30, 30, 30, 33, 33, 36, 36, 36, 37, 37, 38, 40, 45, 45, 47, 47, 49, 50, 53, 56, 56, 57, 57, 57, 60, 60, 63, 64, 64, 64, 69, 69, 70, 71, 71, 71, 71, 76, 77, 77, 79, 79, 80, 80, 82, 82, 83, 86, 86, 86, 93, 101, 101, 102, 103, 103, 104, 104, 105, 106, 106, 107, 108, 108, 111, 111, 112, 113, 121, 121, 122, 123, 123, 124, 126, 128, 128, 131, 131, 135, 137, 141, 141, 152, 152, 153, 155, 158, 158, 161, 162, 162, 209, 209, 209, 210, 210, 210, 215, 215, 217, 328, 332, 332, 333, 343, 343, 381, 381, 387, 396, 396, 397, 401, 402, 405, 405, 409, 409, 427, 440, 440, 462, 464, 465, 465, 473, 473], "highest_longitudinal_frequency_at_gamma_cm-1": 476, "dispersion_cm-1": {"(ζ, 0, 0)": {"ζ = 0": [-1, 0, 0, 0, 13, 13, 17, 18, 18, 23, 23, 23, 25, 26, 26, 28, 30, 30, 30, 33, 33, "…", 465, 465, 468, 473, 476], "ζ = 1/4*": [-10, 7, 9, 13, 14, 15, 17, 18, 21, 22, 23, 24, 26, 26, 27, "…", 464, 466, 468, 472, 474], "ζ = 1/2": [9, 12, 13, 15, 16, 16, 18, 18, 21, 21, 23, 24, 26, 27, 29, "…", 464, 466, 468, 473, 475]}, "(ζ, ζ, 0)": {"ζ = 0": [-1, 0, 0, 0, 13, 13, 17, 18, 18, 23, 23, 23, 25, 26, 26, 28, 30, 30, 30, 33, 33, "…", 465, 465, 468, 473, 476], "ζ = 1/3*": [-5, -5, 4, 15, 18, 19, 19, 21, 21, 23, 23, 25, 27, 27, 29, 31, 31, 31, 32, 32, 33, 35, 35, "…", 439, 439, 463, 463, 468, 469, 469, 471], "ζ = 1/2": [9, 12, 13, 15, 16, 16, 18, 18, 21, 21, 23, 24, 26, 27, 29, "…", 464, 466, 468, 473, 475]}, "(0, 0, ζ)": {"ζ = 0": [0, 0, 0, 2, 13, 13, 17, 18, 18, 23, 23, 23, 25, 26, 26, 28, 30, 30, 30, 33, 33, 36, 36, 36, "…", 440, 440, 462, 465, 465, 469, 473, 473], "ζ = 1/4*": [4, 5, 6, 11, 12, 13, 17, 18, 19, 19, 20, 25, 26, 27, 27, "…", 464, 465, 469, 471, 474], "ζ = 1/2*": [7, 7, 8, 14, 14, 15, 16, 18, 18, 19, 22, 22, 25, 26, 26, 28, 28, 28, 32, 32, 32, 35, 35, "…", 441, 463, 463, 466, 470, 470, 474]}}, "density_of_states": {"bin_width_cm-1": 25, "percent_of_modes": [8, 14, 15, 10, 15, 6, 6, 0, 6, 0, 0, 0, 0, 4, 0, 4, 5, 2, 4], "percent_imaginary": 0.7}, "mean_frequency_cm-1": null, "zero_point_energy_meV_per_atom": null, "vibrational_entropy_J_per_K_mol_atoms": null, "isochoric_heat_capacity_J_per_K_mol_atoms": null}, "structure": {"cell": {"a": 10.277, "c": 18.317}, "sites": [["Nd", "3a", 0.274, 0, "1/3"], ["Al", "3b", 0.8944, 0, "5/6"], ["Al", "6c", 0.3108, 0.6795, 0.6085], ["Br", "6c", 0.0302, 0.7834, 0.0632], ["Br", "6c", 0.075, 0.8739, 0.4702], ["Br", "6c", 0.0783, 0.5039, 0.5527], ["Br", "6c", 0.1171, 0.417, 0.9796], ["Br", "6c", 0.2123, 0.4971, 0.2024], ["Br", "6c", 0.2366, 0.7009, 0.3778]], "relaxed_in": "r²SCAN+rVV10", "starting_structure": "a calculated one from the Materials Project"}, "ground_state": {"method": "r²SCAN+rVV10", "program": "our DFT code", "energy_above_hull_meV_per_atom": 11, "magnetic_order_without_4f_moments": "none"}, "notes_on_the_results": {"notes": ["The force constants are from frozen waves at Γ alone, on a superlattice that is at least 10 Å across. One more wave was calculated, where the interpolation was imaginary.", "It isn't settled whether any mode is imaginary. The lowest calculated mode is 1i cm⁻¹ at Γ. That mode's stiffness is within the calculation's noise of zero. It has 91% of its kinetic energy on Br. Br moves furthest.", "No wave that doubles the cell was calculated.", "The sums over the modes don't count as values, since they need every mode to be real, which is in doubt. With every imaginary mode, which is 0.7% of all, taken as a real one of the same size, the sums over the zone give a mean frequency of 148 cm⁻¹, a zero-point energy of 27.6 meV per atom, and at 298 K an entropy of 44.6 and a heat capacity of 23.3 J/(K·mol of atoms). The lowest gap in the spectrum runs from 142 to 152 cm⁻¹.", "The dispersion's lines are in the reciprocal axes of the conventional cell, and run from Γ up to the wave that doubles the primitive cell. A point with * is interpolated, which is least sure for the lowest branches, and can make a real mode imaginary. At ζ = 0 the longitudinal modes have their shift for that direction. A mode with * that lies below the lowest calculated one may be the interpolation's own error. Here the interpolation may well make the lowest modes too soft. Only the lowest and the highest modes are listed, and … stands for the rest."]}, "run_times": {"this_property": ["Our DFT code, r²SCAN+rVV10 single point, 125 runs: from 19 s (48 atoms, 9 k-points) to 2.7 min (96 atoms, 4 k-points) on 16 vCPUs, summing to 2.2 h.", "Our DFT code, r²SCAN DFPT permittivity and Born charges with their ground state (48 atoms, 9 k-points, 16-point k-mesh for the field's response in a reduced basis): 15 min on 16 vCPUs (Intel Xeon).", "phonopy, phonon spectrum and thermal properties from given force constants (48 atoms): 24 s on 4 vCPUs (Intel Xeon).", "phonopy, phonon density of states from given force constants (48 atoms): 3 s on 4 vCPUs (Intel Xeon).", "phonopy, phonon dispersion from given force constants (48 atoms): 3 s on 4 vCPUs (Intel Xeon).", "Together these used 39 vCPU-hours."]}}